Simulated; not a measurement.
{"formula": "Ba3Si2As4", "space_group": "C2/c", "property": "point defect", "of": {"defect": "O on As's site", "site": ["As", "8f", 0.2394, 0.4276, 0.2545]}, "method": {"name": "r²SCAN+rVV10 supercell at one k-point, searched from several starting structures in PBEsol, corrected for its size, and set against HSE06's band edges", "program": "VASP 6.6.1, with our DFT code for the band edges and the permittivity, and pydefect 0.10.1 for the correction", "known_error": "Twenty donors' levels were 0.15 eV from measured ones on average, but the seven deeper than 0.1 eV were 0.4 off and the worst 1.4; formation energies were 0.5 eV off for Schottky and Frenkel pairs, nearly all in halides, and a like calculation of neutral oxygen vacancies was 0.8 eV off."}, "notes": ["Charges from +1 to −1 were calculated, in a supercell of 54 atoms whose images lie 10.9 Å apart. There, at one mean-value k-point, away from Γ, VASP relaxed eleven defect structures with PBEsol, and then, with r²SCAN+rVV10, the best at each charge that the defect held. A relaxation stops, often at its first step in the second functional, once it is predicted to gain under 4 meV more in the first or 8 meV in the second, and that gain is counted. One that runs out of steps may have up to 50 meV left. The size correction (after Kumagai and Oba) uses a static permittivity of 16 to 21 by axis. Of two sites it is on the one that is lowest at a charge of +1, by 0.10 eV in PBEsol. Its other charges were started only there, and on another site its levels may differ.", "O₂ is taken as no richer than at 1000 K and 1 bar, and all else is at 0 K.", "Only the nearest neighbours are listed, so longer bonds may be left out."], "caution": "The crystal's structure or ground state is in some doubt; see the notes after the results.", "structure": {"cell": {"a": 9.566, "b": 17.481, "c": 7.718, "beta": 122.58}, "sites": [["Ba", "4e", 0, 0.0565, 0.25], ["Ba", "4e", 0, 0.5659, 0.25], ["Ba", "4e", 0, 0.8097, 0.25], ["Si", "8f", 0.148, 0.3186, 0.3435], ["As", "8f", 0.2394, 0.4276, 0.2545], ["As", "8f", 0.2455, 0.198, 0.2945]], "relaxed_in": "r²SCAN+rVV10", "starting_structure": "a measured one from the Crystallography Open Database"}, "values": {"host_band_gap_eV": 1.32, "stable_charges": [1, 0], "transition_levels": [{"charges": "+1/0", "above_valence_band_eV": 1.31, "below_conduction_band_eV": 0.02, "kind": "shallow donor"}], "formation_energy_with_fermi_level_at_valence_band_top_eV": {"+1": 0.76, "0": 2.06, "-1": 3.89}, "formation_energy_with_fermi_level_in_mid_gap_eV": 1.42, "growth_for_these_energies": {"favours_the_defect": "most", "chemical_potentials_from_elements_at_0_K_eV": {"O": -4.7, "As": -0.52}, "in_equilibrium_with": ["elemental Si", "solid Ba₂SiAs₂ (structure by analogy)", "solid BaSiO₃ from the Materials Project"]}}, "ground_state": {"method": "r²SCAN+rVV10", "program": "our DFT code", "energy_above_hull_meV_per_atom": 0, "magnetic_order": "none"}, "notes_on_the_results": {"notes": ["Aligned by the mean electrostatic potential, HSE06's valence-band top lies 0.21 eV below r²SCAN+rVV10's, and its conduction-band bottom 0.15 eV above r²SCAN+rVV10's, whose gap is 0.97 eV with the supercell's settings. Unless it is said below, a deep level stays put while those edges move, so its depth changes by that edge's shift.", "The level (+1/0) is shallow: no deeper state of its electron was found by a search that began in PBEsol, and a hydrogen-like model with a calculated band mass of 0.4 free-electron masses binds it by roughly 0.017 eV. No negative state was found to be stable in the gap (though the crossing (+1/−1) lies only 0.24 eV inside the conduction band).", "At a charge of +1, it has 1 Si at 1.66 Å, where As had 1 Si at 2.35 Å, and lies 0.7 Å off the site.", "At a charge of −1 it or the atoms near it can rearrange, but the best such structure that was found misses being stable by 0.50 eV where it comes nearest: it has 4 Ba at 2.48 to 2.68 Å, where As had 1 Si at 2.35 Å (of which 1 Si is now 3.50 Å away), and lies 1.3 Å off the site, and one Ba atom has moved 1.1 Å towards the defect's site.", "The remaining notes are on the crystal's structure and ground state.", "At its size, the gap in r²SCAN+rVV10 is typically 20 to 40% too narrow, by our tests, and can be under half the real one."]}, "run_times": {"this_property": ["Our DFT code, r²SCAN single point (18 atoms, 3×3×3 k-mesh): 14 s on 4 vCPUs (AMD EPYC).", "Our DFT code, r²SCAN single point (18 atoms, 80 k-points): 10 s on 16 vCPUs (AMD EPYC).", "Our DFT code, r²SCAN single point with band energies, 4 runs (18 atoms, 3×3×3 k-mesh): from 8 s (bands at 15 k-points) to 19 s (bands at 71 k-points) on 16 vCPUs (AMD EPYC), summing to 46 s.", "Our DFT code, r²SCAN single point with band energies (18 atoms, 36 k-points, bands at 4 k-points): 11 s on 4 vCPUs (AMD EPYC 9R45).", "Our DFT code, HSE06 single point with band energies (18 atoms, 36 k-points, bands at 4 k-points): 2.5 min on 32 vCPUs (AMD EPYC).", "Our DFT code, r²SCAN DFPT Γ-point phonons, permittivity and Born charges with their ground state (18 atoms, 48 k-points, further k-points of its own for the field's response): 9 s on one H100 GPU.", "pydefect, finite-size charge corrections, 10 runs: 2 to 3 s each on 4 vCPUs (AMD EPYC), summing to 22 s.", "Its runs, timed or not, include those on the perfect crystal, and any on an element, but not those behind its hull of competing phases."]}}